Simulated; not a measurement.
{"formula": "Mg(ClO4)2", "space_group": "P2_1/c", "property": "lattice thermal conductivity", "of": {"temperature_K": 300}, "method": {"name": "the phonons' Boltzmann equation with three-phonon, four-phonon and isotope scattering, and wave-like tunnelling between branches, on forces from r²SCAN", "program": "The DFT code, phono3py 4.13 and FourPhonon 1.3, with our own scripts for the force constants", "known_error": "In our tests near 300 K, some in PBEsol, crystals that were too anharmonic for this method or had imaginary modes came out at 0.3 to 4 times the measured value."}, "notes": ["An element's sites are numbered in the order in which the structure lists them.", "Wavevectors q are in the reciprocal axes of the conventional cell.", "The remaining notes are on the crystal's structure and ground state.", "The gap in r²SCAN is typically 20 to 30% too narrow, by our tests."], "caution": "Some of these results are doubtful; see the notes after them.", "values": {"conductivity_W_per_m_K": null}, "structure": {"cell": {"a": 4.874, "b": 8.482, "c": 7.865, "beta": 119.54}, "sites": [["Mg", "2a", 0, 0, 0], ["Cl", "4e", 0.308, 0.1705, 0.7491], ["O", "4e", 0.0621, 0.1199, 0.7906], ["O", "4e", 0.2765, 0.1606, 0.2158], ["O", "4e", 0.2882, 0.09, 0.5865], ["O", "4e", 0.388, 0.6441, 0.5749]], "relaxed_in": "r²SCAN", "starting_structure": "a measured one from the Crystallography Open Database"}, "ground_state": {"method": "r²SCAN", "program": "dft", "energy_above_hull_meV_per_atom": 83, "magnetic_order": "none"}, "notes_on_the_results": {"notes": ["The conductivity isn't settled, since the calculation gives its phonons a mean width of 12.7% of their frequencies, which is too wide for the method, whose limit is 8%. That width may be the method's error, since the crystal has stiff bonds, with phonons up to 1287 cm⁻¹, and where such bonds swing, as in a molecular ion, this method can overstate four-phonon scattering. Without four-phonon scattering, whose calculated rates are unsure once they are so high, the mean width would be 2.5%. The fitted force constants give no imaginary phonon.", "The solution itself came to 0.97 W/(m K), as a mean over directions. That and the figures below may be far off, and count as no values. In our tests, crystals that were too anharmonic mostly came out at 0.4 to 0.9 times their measured conductivities, but CuI at 4 times. The force constants were fitted to the forces in 70 randomly displaced supercells, with Born charges found by perturbation theory with r²SCAN.", "By direction, the solution came to 1.08 W/(m K) along a, 1.07 along b and 0.79 along c, and its principal values are 0.76, 1.07 and 1.10. The lowest lies 12° from the normal to a and b.", "The heat capacity is 2.04 MJ/(m³ K). In displacements as large as classical thermal motion's, the cubic forces are 13% of the harmonic ones. The strongest bonds set that figure, which says little of a loosely held atom. Over all the modes, most of which carry little heat, the phonons' widths are on average 12.7% of their frequencies, and would be 2.5% without four-phonon scattering. Four-phonon collisions make 49% of the scattering of those that carry the heat.", "Half of the heat is carried by phonons below 52 cm⁻¹, and nine tenths below 296, in a spectrum that reaches 1287 and whose widest gap runs from 655 to 975. Half is carried by free paths of over 3.2 nm, in modes that hold 1.1% of the heat capacity. Half is carried by phonons that are faster than 2.6 km/s, and half by those that live longer than 1.2 ps. These medians follow whichever modes still carry the heat, so more scattering can raise them.", "By frequency, in steps of 50 cm⁻¹ from zero, the shares of the heat are 48, 17, 6, 7, 9, 4 and 5%, with 4% above 350. By branch, counted from the lowest at each wavevector, the first 6 carry 24, 24, 9, 3, 1 and 2%, and the other 60 together 37%.", "These are the 8 modes with the largest shares of the heat on this mesh of 315 wavevectors, each with its number of equivalent wavevectors, its frequency, speed and lifetime, and their joint share: branch 2 at q = (1/9, 0, −1/7), ×2, 26 cm⁻¹, 3.1 km/s, 12 ps, 3.8%; branch 1 at q = (0, 1/5, 0), ×2, 23 cm⁻¹, 2.7 km/s, 13 ps, 3.4%; branch 3 at q = (1/9, 0, −1/7), ×2, 37 cm⁻¹, 4.5 km/s, 5.1 ps, 3.3%; branch 2 at q = (0, 1/5, 0), ×2, 28 cm⁻¹, 3.3 km/s, 8.3 ps, 3.1%; branch 2 at q = (1/9, 0, 0), ×2, 30 cm⁻¹, 3.2 km/s, 7.2 ps, 2.3%; branch 1 at q = (0, 1/5, 1/7), ×4, 25 cm⁻¹, 2.9 km/s, 4.8 ps, 2.2%; branch 2 at q = (1/9, 1/5, 0), ×4, 34 cm⁻¹, 2.7 km/s, 5.6 ps, 2.1%; branch 2 at q = (1/9, 1/5, −1/7), ×4, 36 cm⁻¹, 3.0 km/s, 4.1 ps, 2.0%. The modes nearest Γ also stand for the longer waves that the mesh misses, so their shares, and those of the lowest frequencies, depend on the mesh. The four-phonon rates are sampled at random, so the lifetime and share of a mode that is scattered mostly that way can be far off.", "It would be 109% higher without four-phonon scattering, 1% higher with one isotope of each element, and the same by relaxation times, which treat every collision as resisting the flow. The rise without four-phonon scattering is more than those collisions' share suggests, partly since it rests on modes with little other scattering, which are sampled coarsely. Tunnelling between modes gives 45% of it, or 0.44 W/(m K), which is left out of the shares of the heat above. Our own correction for the longest sound waves, which phono3py's mesh samples poorly, gives 9% of the conductivity. In grains of 100 nm, whose walls scatter every phonon, it is 0.92 W/(m K), or 95% as much. That includes 0.44 W/(m K) of tunnelling, which was calculated again with the walls' scattering added to the modes' widths. Of the heat in those grains, tunnelling aside, half is carried below 58 cm⁻¹ and nine tenths below 299, and the lowest three branches carry 54%. With tunnelling, the conductivity within such a grain is 1.02 W/(m K) along a, 1.01 along b and 0.75 along c. Tunnelling isn't calculated again for the mean values without four-phonon scattering and with one isotope of each element, but is held at 0.44 W/(m K).", "By the fitted force constants, the lowest optical mode at Γ is 55 cm⁻¹, moving the atoms mostly along a, with 74% of its kinetic energy on O (31% on O3 and 29% on O1) and 21% on Cl; and the lowest mode of the waves that double the cell, at q = (1/2, 0, 0), is 47 cm⁻¹, with 74% of its kinetic energy on O (42% on O3 and 11% on O1) and 19% on Cl. A mode can be low because its atoms are heavy, so these shares needn't show which atom is held most loosely.", "At 300 K its phonons are strongly damped. Heat then also shifts their frequencies, which is left out, and can change the value by a third or more. The widths and the four-phonon share may be too high, and the conductivity too low, since the crystal has stiff bonds, with phonons up to 1287 cm⁻¹, and where such bonds swing, as in a molecular ion, this method can overstate four-phonon scattering.", "A separate calculation of its harmonic spectrum, by frozen waves, found no imaginary mode at its own wavevectors."]}, "run_times": {"this_property": ["Drawing of randomly displaced supercells: 3 s on 4 vCPUs (AMD EPYC).", "r²SCAN single point, 70 runs: from 6 s (88 atoms, 3 k-points) to 18 s (110 atoms, 6 k-points) on 16 vCPUs (AMD EPYC), summing to 13 min.", "r²SCAN single point, 4 runs (66 atoms, 4 k-points): 14 to 18 s each on 4 vCPUs (AMD EPYC), summing to 66 s.", "r²SCAN DFPT permittivity and Born charges with their ground state (22 atoms, 36 k-points, further k-points of its own for the field's response): 1.8 min on 4 vCPUs (AMD EPYC 7R43).", "phono3py and FourPhonon, phonon Boltzmann transport with three-phonon scattering and randomly sampled four-phonon processes, after a fit of force constants to given forces (22 atoms, 315 three-phonon q-points): 7.5 min on 16 vCPUs (AMD EPYC).", "Together these used 5.7 vCPU-hours."]}}